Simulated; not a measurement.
{"material": "amorphous Nb₁₆La₁₄Te₇₀ oxide", "family": "optical oxide films and glasses", "design": {"base": "Te", "second": "Nb", "second_percent": 16, "third": "La", "third_percent": 14, "fourth": null, "fourth_percent": 0}, "nominal_atomic_percent": {"La": 4.65, "Nb": 5.32, "O": 66.78, "Te": 23.26}, "method": "One cell of this glass, which learned potentials quenched from the melt and DFT then relaxed. One cell's values scatter about the glass's. Springs kept the hot anions from pairing. So fast a quench leaves more disorder than a real glass has, and the composition may really crystallise or unmix. VASP then calculated the cells in r²SCAN+rVV10 at one k-point, without spin. A cell counts as relaxed if no force is over 0.15 eV/Å. A learned potential proposes how the ions follow a strain or a field, and directions in which it slides are pinned. That can leave one cell's modulus a fifth too high. The moduli are Voigt's averages, an upper bound. Neighbours are counted within 1.32 times the cation's usual distance to its three nearest anions, and their means are over the cations. The mean bond length averages each kind of bond's median. The formation energy is from the elements' crystals and molecules, whose runs had their own cutoff and k-meshes, with no correction. The electrons' responses are plain r²SCAN's. The spectrum is of independent electrons on a finer mesh, with the empty bands raised by HSE06's shift. Tauc's line is fitted where α is 30,000 to 200,000 per cm, and no gap is given where it ends well below the cells' lowest transitions. The index is at 633 nm, from ε∞ in a finite field, with that spectrum's dispersion.", "check_against_measurements": {"summary": "Against measurements on dense films and bulk glasses of oxides and oxynitrides, this method's mean error, and its root-mean-square error in a change, were: density 1% low and 5% (45 cases); Young's modulus 18% low and 21% (29 cases); index 1% high and 3% (34 cases); dielectric constant κ 3% low and 37% (76 cases); Tauc gap 13% low and 23% (31 cases, and 1 with no value). Over amorphous materials of all sorts, they were 1% high and 2% for 50 bond lengths, and 1% high and 13% for 53 coordination numbers. No formation energy or thermal conductivity was compared.", "properties": {"density": {"bar": "met", "least_change_taken_as_resolved": "12%"}, "Young's modulus": {"bar": "missed, with an error in a change of 21% (23% among films), against a bar of 11% and 64% for predicting no change", "least_change_taken_as_resolved": "26%"}, "refractive index": {"bar": "missed, with an error in a change of 4.1% among films, against a bar of 3.5% and 19% for predicting no change", "least_change_taken_as_resolved": "7%"}, "dielectric constant κ": {"bar": "missed, with an error in a change of 37% (45% among films), against a bar of 15% and 90% for predicting no change", "least_change_taken_as_resolved": "57%"}, "Tauc gap": {"bar": "missed, with an error in a change of 23%, against a bar of 9% and 39% for predicting no change", "least_change_taken_as_resolved": "26%"}, "mean bond length": {"bar": "missed, with an error in a change of 2.7% among films, against a bar of 2% and 22% for predicting no change", "least_change_taken_as_resolved": "4%"}, "mean coordination number": {"bar": "missed, with an error in a change of 13% (15% among films), against a bar of 10% and 69% for predicting no change", "least_change_taken_as_resolved": "17%"}}}, "atoms_in_the_cell": {"La": 5, "Nb": 5, "O": 66, "Te": 23}, "density_g_per_cm3": 5.461, "youngs_modulus_gpa": 54.319, "mean_coordination": 4.848, "mean_bond_length_angstrom": 2.105, "formation_energy_ev_per_atom": -1.801, "bulk_modulus_gpa": 39.242, "shear_modulus_gpa": 21.397, "failures": [], "structure_from_the_learned_potential": {"cubic_cell_side_angstrom": 11.534, "positions_angstrom": {"La": [[6.914, 1.582, 7.394], [2.051, 4.965, 0.167], [1.66, 1.466, 9.878], [7.012, 0.059, 11.08], [3.682, 10.006, 0.623]], "Nb": [[5.216, 4.0, 9.897], [0.972, 5.051, 8.253], [11.534, 10.12, 11.308], [3.257, 7.472, 2.822], [9.729, 7.141, 9.677]], "O": [[4.661, 4.976, 0.453], [6.628, 7.096, 1.173], [8.514, 0.564, 3.897], [9.458, 5.862, 11.121], [10.499, 8.529, 10.702], [9.293, 8.311, 8.059], [3.976, 8.678, 10.093], [2.26, 6.331, 9.691], [11.292, 6.44, 9.053], [2.244, 10.196, 5.781], [11.2, 4.054, 7.287], [4.706, 8.817, 3.032], [8.693, 5.648, 8.685], [0.936, 0.132, 3.808], [5.168, 7.973, 5.576], [1.593, 9.201, 11.106], [2.305, 2.649, 3.438], [8.287, 1.108, 9.257], [5.253, 3.452, 2.859], [11.459, 8.774, 5.267], [0.925, 3.954, 9.701], [6.894, 4.895, 10.865], [6.755, 10.089, 4.28], [10.773, 9.695, 1.569], [7.829, 8.069, 10.175], [9.152, 2.242, 6.472], [8.056, 3.218, 3.429], [2.38, 5.451, 2.51], [1.833, 2.596, 0.624], [9.938, 5.006, 3.762], [2.202, 7.192, 4.46], [6.55, 7.099, 7.786], [2.282, 9.362, 2.804], [1.95, 1.933, 7.571], [5.734, 11.381, 8.803], [0.638, 0.242, 0.502], [4.41, 0.815, 6.533], [7.999, 1.644, 1.252], [2.634, 4.546, 7.405], [6.966, 3.558, 8.772], [5.802, 2.27, 10.943], [8.227, 10.521, 1.593], [10.537, 6.994, 1.903], [4.754, 2.819, 8.196], [8.898, 8.55, 3.421], [7.159, 5.728, 4.198], [2.731, 0.491, 2.038], [0.897, 6.667, 6.823], [3.615, 7.719, 7.613], [5.342, 0.313, 1.279], [0.191, 10.914, 9.513], [5.952, 9.417, 0.003], [11.069, 11.307, 6.467], [1.025, 4.711, 4.835], [3.561, 0.59, 10.936], [4.819, 6.219, 3.009], [11.391, 4.414, 1.276], [6.32, 2.838, 5.404], [2.784, 10.968, 8.595], [9.621, 11.154, 10.866], [7.955, 8.385, 5.818], [10.87, 1.637, 8.573], [3.498, 3.449, 10.35], [7.882, 10.916, 6.603], [4.867, 5.543, 8.883], [3.016, 7.464, 1.06]], "Te": [[9.219, 0.532, 2.094], [10.989, 2.18, 6.677], [5.99, 5.239, 1.803], [4.331, 1.812, 0.649], [9.815, 11.481, 8.965], [8.613, 10.223, 4.933], [9.226, 8.565, 1.59], [9.808, 5.241, 1.673], [0.612, 9.804, 6.703], [3.449, 2.749, 6.841], [8.412, 4.242, 9.884], [1.095, 1.561, 2.063], [2.419, 8.158, 9.233], [0.408, 6.748, 5.033], [6.138, 7.643, 10.905], [2.692, 4.379, 4.038], [6.427, 2.173, 3.652], [6.284, 8.183, 4.045], [4.356, 10.758, 7.641], [7.519, 8.826, 7.633], [4.894, 6.454, 7.067], [2.636, 10.899, 3.909], [8.424, 4.558, 4.83]]}}, "structure_relaxed_by_dft": {"cubic_cell_side_angstrom": 11.612, "positions_angstrom": {"La": [[6.948, 1.618, 7.454], [2.118, 4.971, 0.165], [1.661, 1.453, 9.953], [7.079, 0.052, 11.14], [3.713, 10.056, 0.603]], "Nb": [[5.252, 4.015, 9.956], [1.002, 5.071, 8.336], [11.6, 10.203, 11.39], [3.253, 7.514, 2.836], [9.816, 7.176, 9.762]], "O": [[4.697, 5.03, 0.436], [6.654, 7.14, 1.135], [8.477, 0.531, 3.888], [9.518, 5.908, 11.22], [10.633, 8.568, 10.735], [9.397, 8.27, 8.099], [3.984, 8.645, 10.202], [2.25, 6.361, 9.747], [11.352, 6.408, 9.11], [2.254, 10.288, 5.788], [11.314, 4.044, 7.348], [4.728, 8.859, 3.068], [8.707, 5.69, 8.785], [0.998, 0.138, 3.812], [5.162, 7.954, 5.582], [1.611, 9.332, 11.154], [2.323, 2.708, 3.432], [8.367, 1.074, 9.302], [5.291, 3.505, 2.881], [11.569, 8.79, 5.332], [0.973, 3.951, 9.77], [6.94, 4.914, 10.93], [6.739, 10.131, 4.334], [10.808, 9.737, 1.553], [7.941, 8.139, 10.279], [9.222, 2.302, 6.555], [8.062, 3.203, 3.49], [2.441, 5.483, 2.529], [1.856, 2.59, 0.626], [10.005, 4.977, 3.735], [2.161, 7.248, 4.457], [6.509, 7.346, 7.946], [2.339, 9.454, 2.807], [1.992, 1.942, 7.672], [5.778, 11.472, 8.893], [0.645, 0.224, 0.55], [4.447, 0.827, 6.669], [8.048, 1.645, 1.236], [2.672, 4.545, 7.474], [7.036, 3.563, 8.852], [5.831, 2.282, 11.012], [8.282, 10.615, 1.571], [10.496, 7.045, 1.948], [4.803, 2.894, 8.234], [8.927, 8.674, 3.434], [7.25, 5.763, 4.129], [2.781, 0.513, 2.054], [0.943, 6.666, 6.87], [3.623, 7.742, 7.688], [5.38, 0.287, 1.229], [0.186, 11.029, 9.587], [6.002, 9.467, 11.559], [11.157, 11.339, 6.51], [1.043, 4.758, 4.824], [3.573, 0.608, 11.014], [4.861, 6.294, 2.976], [11.529, 4.573, 1.251], [6.291, 2.852, 5.458], [2.853, 10.982, 8.688], [9.699, 11.21, 10.904], [7.979, 8.496, 5.916], [10.932, 1.635, 8.623], [3.538, 3.462, 10.413], [7.858, 11.079, 6.594], [4.939, 5.604, 8.976], [2.989, 7.538, 1.08]], "Te": [[9.236, 0.545, 2.118], [11.051, 2.208, 6.749], [6.013, 5.296, 1.786], [4.376, 1.797, 0.637], [9.901, 11.552, 9.014], [8.583, 10.327, 4.973], [9.248, 8.645, 1.618], [9.89, 5.272, 1.635], [0.642, 9.862, 6.73], [3.464, 2.77, 6.916], [8.45, 4.269, 9.958], [1.145, 1.562, 2.079], [2.445, 8.19, 9.297], [0.41, 6.774, 5.103], [6.23, 7.701, 10.945], [2.718, 4.417, 4.063], [6.407, 2.219, 3.711], [6.278, 8.232, 4.077], [4.422, 10.832, 7.727], [7.663, 8.92, 7.735], [4.954, 6.526, 7.182], [2.679, 10.973, 3.934], [8.488, 4.601, 4.803]]}}, "run_times": ["melt and quench on the learned potential PET-MAD-S 1.6 (with VASP's single points, to correct its pressure), 6 runs (99 to 102 atoms): 7,087 to 9,715 s each on 4 vCPUs (AMD EPYC).", "r²SCAN+rVV10 relaxation in VASP, 6 runs (99 to 102 atoms): 930 to 3,116 s each on 16 vCPUs (AMD EPYC).", "r²SCAN response to a field in VASP, 4 runs (99 to 102 atoms): 1,718 to 4,514 s each on 16 vCPUs (AMD EPYC, Intel Xeon).", "r²SCAN+rVV10 force constants in VASP, 4 runs (99 to 102 atoms): 677 to 1,627 s each on 16 vCPUs (AMD EPYC, Intel Xeon).", "r²SCAN+rVV10 elastic constants in VASP, 6 runs (99 to 102 atoms): 1,131 to 2,164 s each on 16 vCPUs (AMD EPYC, Intel Xeon).", "HSE06 levels in VASP, 4 runs (99 to 102 atoms): 267 to 461 s each on 16 vCPUs (AMD EPYC, Intel Xeon).", "r²SCAN optical spectrum in VASP, 4 runs (99 to 102 atoms): 620 to 1,788 s each on 16 vCPUs (AMD EPYC, Intel Xeon)."]}